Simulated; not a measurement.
{"formula": "Mg6RhGa12", "space_group": "R-3", "property": "optical response and colour of a metal", "method": {"name": "r²SCAN", "program": "dft", "known_error": "In our tests on 21 metals, its reflectance near 633 nm missed the measured one by 4 percentage points in the median, but by 19 to 28 in copper, TiN and AuAl₂, and in an earlier test by 38 in VN."}, "notes": ["The spectrum is that of independent particles, without local fields or spin–orbit coupling. The free electrons' damping isn't calculated, but taken as 0.1 eV. The transitions between bands are smeared by 0.1 eV, and their lifetimes, which would smooth peaks and dips, are left out.", "A reflectance is a flat surface's at normal incidence, and the colour is that of its mirror reflection in daylight. They and ε are means over polarisations. The film is free-standing and has that mean ε, and the sunlight is AM1.5G. The sphere is far smaller than the wavelength, and a value for a range is a mean over photon energy.", "The lowest plasmon is taken as the first energy at which ε₁ rises through zero with an ε₂ under 2, or under 5 if that zero is sharp. The strongest peak of energy loss can lie far higher. Over 8 eV ε₁ often grazes zero, so the plasmon can be many eV wide, and another zero could have counted. Its energy hasn't been tested against measurement."], "values": {"unscreened_plasma_energy_of_free_electrons_eV": 4.43, "least_unscreened_plasma_energy_over_polarisations_eV": 4.38, "polarisation_of_plasmon_and_onset": "none, as they are those of the mean ε", "lowest_plasmon_eV": 13.83, "interband_onset_eV": null, "reflectance_percent": {"450 nm": 75, "550 nm": 76, "633 nm": 76, "650 nm": 77}, "permittivity_at_633_nm": {"ε1": -24, "ε2": 30}, "interband_ε2": {"0.5 eV": 214, "0.75 eV": 132, "1 eV": 75, "1.25 eV": 53, "1.5 eV": 41, "2 eV": 29, "3 eV": 14, "5 eV": 3.6}, "plasmonic_quality_−ε1/ε2_at_633_nm": 0.8, "colour_CIELAB": {"L*": 90, "a*": 0, "b*": 1, "C*": 1}, "sunlight_absorbed_by_an_opaque_piece_percent": 21, "daylight_through_a_10_nm_film_percent": 13, "width_of_hyperbolic_range_eV": 0.0, "absorption_of_a_small_sphere_in_water_um2_per_um3": {"400 to 700 nm": 8.2, "700 to 1350 nm": 2.1}, "mean_interband_ε2_from_800_to_2500_nm": 93}, "structure": {"cell": {"a": 10.593, "c": 10.539}, "sites": [["Mg", "18f", 0.022, 0.4247, 0.7182], ["Rh", "3a", 0, 0, 0], ["Ga", "18f", 0.0587, 0.1854, 0.8161], ["Ga", "18f", 0.0551, 0.8646, 0.4007]], "relaxed_in": "r²SCAN", "starting_structure": "a calculated one from the Alexandria database"}, "ground_state": {"method": "r²SCAN", "program": "dft", "energy_above_hull_meV_per_atom": 113, "magnetic_order": "none"}, "notes_on_the_results": {"notes": ["The free electrons' plasma energy is 4.43 eV (4.4 across c and 4.5 along c). With the transitions between bands, the lowest plasmon lies at 13.83 eV, where the mean ε₁ rises through zero and ε₂, with the free electrons' part, is 0.20.", "The mean ε₂ of the transitions between bands is already over 1 at 0.3 eV, the lowest energy that is looked at, so no onset is given. A clear window, in which it stays under 1 just above the plasmon, is looked for only where the plasmon lies under 5 eV.", "At 633 nm, depending on the polarisation, it reflects 79% across c and 72% along c, a contrast of 6 points by the unrounded values.", "The absorption of a small sphere of it in water has no strong, clear peak between 0.5 and 5 eV, but rises to 69 μm² per μm³ by 5 eV. The sphere's plasmon needs ε₁ near −3.5 and a small ε₂."]}, "run_times": {"this_property": ["r²SCAN single point with independent-particle optics (19 atoms, 160 k-points, 224 bands, k·p interpolation between the k-points): 78 s on 16 vCPUs (Intel Xeon)."]}}